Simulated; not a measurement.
{"formula": "WCr4", "space_group": "I4/m", "property": "relaxed structure and formation energy", "method": {"name": "r²SCAN", "program": "dft", "known_error": "On magnetic metals in our tests, it missed measured formation enthalpies by 0.08 eV per atom and volumes by 2% on average. Its competing phases and elements may have used any of our builds. Put on one zero, their energies agreed within 0.13 meV per atom in nine of ten, but about one magnetic run in fifty ended in another state."}, "notes": ["A learned potential took the relaxation's first steps, and DFT finished it. No distortion of lower symmetry was looked for, except any that an order of spins or orbitals brings, so the crystal may be unstable against one.", "The values with spin–orbit coupling rest on a further run, with no atom moved and the spins started along c. All the others leave it out.", "The hull is built from a list of measured and predicted phases of these elements, in the same method. Most of those were relaxed by a learned potential and then loosely by DFT, which in a few left the potential's cell as it was.", "In our tests the cohesive energies of 22 transition metals missed by 0.4 eV per atom on average, and a compound carries its elements' errors in proportion.", "The states at the Fermi level are averaged over about 0.1 eV.", "The formation energy is relative to bcc W and antiferromagnetic bcc Cr.", "Our list of phases has no other structure of this formula, so none was compared.", "r²SCAN puts the magnetic metals Cr, Fe and Co too low in energy beside many of their compounds, so one that has been made can seem unstable, most of all where that element is among its competing phases. In our tests, the formation energies of CoSb, Co₂P, Zr₂Co, HfCo₂, FeGe, FeSi and Cr₃Si lay about 0.1 to 0.2 eV per atom above measured ones, but those of Pt's alloys with Cr or Fe (CrPt₃, FePt, FePt₃ and Fe₃Pt) lay about as far below.", "The magnetic orders were compared without spin–orbit coupling, which is strong on W, and can change which is lowest.", "r²SCAN can give a metal moments that are too large, or that the real one lacks, and can choose the wrong order."], "structure": {"cell": {"a": 6.668, "c": 3.001}, "sites": [["W", "2a", 0, 0, 0], ["Cr", "8h", 0.1995, 0.4025, 0]], "relaxed_in": "r²SCAN", "before_relaxation": {"source": "a calculated one from the Alexandria database", "space_group": "I4/m", "cell": {"a": 6.548, "c": 2.939}, "sites": [["W", "2a", 0, 0, 0], ["Cr", "8h", 0.1934, 0.4003, 0]]}}, "values": {"formation_energy_eV_per_atom": 0.125, "energy_above_hull_meV_per_atom": 125, "cohesive_energy_eV_per_atom": 4.26, "band_gap_eV": 0.0, "states_at_fermi_level_per_eV_per_atom": 0.2, "unenhanced_sommerfeld_coefficient_mJ_per_K2_per_mol_of_atoms": 0.47, "density_g_per_cm3": 9.75, "volume_Å3_per_atom": 13.34, "magnetic_order": "antiferromagnetic", "kind_of_order_is_decided_in_this_method": true, "net_moment_μB_per_formula_unit": 0.0, "formation_energy_with_spin_orbit_eV_per_atom": 0.131, "band_gap_with_spin_orbit_eV": 0.0, "states_at_fermi_level_with_spin_orbit_per_eV_per_atom": 0.2, "dimensions_of_bonding": 3, "is_polar": false, "nearest_neighbours_Å": {"Cr–Cr": 2.58, "W–Cr": 2.59}, "neighbours": {"W": "12 Cr (8 at 2.59 and 4 at 3.00 Å) and 2 W at 3.00 Å", "Cr": "11 Cr (6 at 2.58 to 2.62 and 5 at 2.96 to 3.00 Å) and 3 W (2 at 2.59 and 1 at 3.00 Å)"}, "lowest_mixture_of_other_formulas": [{"formula": "Cr", "share_of_atoms": 0.8}, {"formula": "W", "share_of_atoms": 0.2}], "energy_above_that_mixture_meV_per_atom": 125}, "notes_on_the_results": {"notes": ["Its electrons could fill whole bands, but these overlap the next by at least 1.05 eV."]}, "run_times": {"relaxation_and_ground_state": ["The learned potential PET-OMat, first guess at the structure, which DFT may not use (5 atoms): 11 s on 4 vCPUs (AMD EPYC).", "r²SCAN single point, 24 runs: from 5 s (5 atoms, 648 k-points, light settings) to 97 s (5 atoms, 648 k-points, spin-polarised, light settings) on 4 vCPUs, summing to 8.4 min.", "r²SCAN single point (10 atoms, 324 k-points, spin-polarised, light settings): 10 s on 16 vCPUs (AMD EPYC).", "r²SCAN relaxation, 6 runs: from 9 s (5 atoms, 648 k-points, 8 steps) to 72 s (5 atoms, 648 k-points, spin-polarised, 10 steps) on 4 vCPUs, summing to 3.3 min.", "r²SCAN single point, 2 runs (10 atoms, 324 k-points, spin-polarised, light settings): 73 s to 9.6 min each on 4 vCPUs.", "r²SCAN single point with band energies (10 atoms, 640 k-points, bands at 228 k-points, spin-polarised): 48 s on 4 vCPUs (Intel Xeon 6975P-C).", "r²SCAN single point with density of states (10 atoms, 180 k-points, 1,440-point k-mesh for the density of states, spin-polarised): 20 s on 4 vCPUs (Intel Xeon 6975P-C).", "r²SCAN+SOC single point with density of states (10 atoms, 180 k-points, 1,440-point k-mesh for the density of states): 93 s on 16 vCPUs (AMD EPYC).", "Together these used 2.0 vCPU-hours."]}}